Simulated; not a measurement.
{"formula": "Cd(H2PO4)2·2H2O", "space_group": "P2_1/c", "property": "phonon spectrum", "method": {"name": "harmonic phonons by finite displacements in r²SCAN+rVV10", "program": "The DFT code for the forces and phonopy 4.13 for the interpolation, with our own scripts for the force constants and sums", "known_error": "In our tests of r²SCAN on insulators without moments, the highest optical frequency at Γ, without any longitudinal shift, was typically 1.3% from the measured one (91 crystals) and the entropy at 298 K 1.2% (62), with nine in ten within about 6 and 4%, but one soft polar mode was 30% too low."}, "notes": ["The force constants are from frozen waves at 8 distinct wavevectors, on a superlattice that is at least 10 Å across.", "The LO–TO splitting is from Born charges and ε∞ found by perturbation theory with r²SCAN.", "The optical frequencies at Γ are without the shift of the longitudinal modes.", "The sums over the modes are given whether or not the crystal survives to each temperature, and leave out anharmonicity and thermal expansion.", "An instability between the calculated wavevectors could be missed, as could a weak one to a uniform strain.", "The Debye temperature is that of a Debye spectrum with the same mean frequency, and can lie far from the usual one, which rests on the sound waves.", "The dispersion's lines are in the reciprocal axes of the conventional cell, and run from Γ up to the wave that doubles the primitive cell. A point with * is interpolated, which is least sure for the lowest branches, and can make a real mode imaginary. At ζ = 0 the longitudinal modes have their shift for that direction. Only the lowest and the highest modes are listed, and … stands for the rest.", "Wavevectors q are in the reciprocal axes of the conventional cell.", "The remaining notes are on the crystal's structure and ground state.", "The gap in r²SCAN+rVV10 is typically 20 to 30% too narrow, by our tests."], "caution": "Some of these results are doubtful; see the notes after them.", "structure": {"cell": {"a": 5.278, "b": 10.446, "c": 8.82, "beta": 125.3}, "sites": [["Cd", "2a", 0, 0, 0], ["H", "4e", 0.1315, 0.2272, 0.5193], ["H", "4e", 0.3702, 0.5792, 0.31], ["H", "4e", 0.3799, 0.0449, 0.7125], ["H", "4e", 0.4272, 0.6058, 0.0808], ["P", "4e", 0.0847, 0.7175, 0.8304], ["O", "4e", 0.043, 0.1765, 0.866], ["O", "4e", 0.1491, 0.6403, 0.3646], ["O", "4e", 0.1587, 0.1784, 0.6278], ["O", "4e", 0.3852, 0.6363, 0.9609], ["O", "4e", 0.5141, 0.0378, 0.2351]], "relaxed_in": "r²SCAN+rVV10", "starting_structure": "a calculated one from the Materials Project"}, "values": {"has_imaginary_modes": false, "highest_frequency_cm-1": 3394, "optical_frequencies_at_gamma_cm-1": [58, 65, 72, 76, 81, 83, 90, 91, 97, 98, 101, 113, 115, 115, 118, 120, 144, 146, 156, 161, 171, 199, 208, 222, 228, 240, 242, 246, 253, 257, 271, 280, 294, 296, 301, 323, 338, 345, 357, 363, 369, 379, 395, 411, 412, 445, 458, 488, 492, 496, 497, 510, 516, 518, 530, 548, 549, 575, 576, 646, 659, 662, 663, 753, 762, 764, 777, 881, 885, 892, 893, 925, 925, 939, 946, 948, 949, 956, 960, 971, 975, 977, 980, 985, 987, 996, 998, 1038, 1056, 1071, 1106, 1110, 1113, 1124, 1141, 1227, 1227, 1227, 1228, 1252, 1256, 1294, 1330, 1667, 1669, 1670, 1671, 2684, 2686, 2755, 2774, 2973, 2974, 3007, 3019, 3104, 3108, 3117, 3161, 3349, 3350, 3367, 3373], "highest_longitudinal_frequency_at_gamma_cm-1": 3394, "frequencies_at_zone_boundary_cm-1": {"q = (0, 1/2, 0)": [37, 37, 52, 52, 69, 69, 79, 79, 83, 83, 94, 94, 97, 97, 107, 107, 120, 120, 131, 131, 140, 140, 171, 171, 217, 217, 231, 231, 235, 235, 252, 252, 267, 267, 281, 281, 301, 301, 340, 340, 354, 354, 366, 366, 385, 385, 410, 410, 453, 453, 491, 491, 496, 496, 517, 517, 528, 528, 550, 550, 576, 576, 654, 654, 662, 662, 757, 757, 776, 776, 884, 884, 893, 893, 926, 926, 942, 942, 952, 952, 954, 954, 973, 973, 980, 980, 991, 991, 992, 992, 1046, 1046, 1102, 1102, 1117, 1117, 1142, 1142, 1227, 1227, 1228, 1228, 1254, 1254, 1325, 1325, 1668, 1668, 1672, 1672, 2685, 2685, 2781, 2781, 2973, 2973, 3013, 3013, 3107, 3107, 3161, 3161, 3358, 3358, 3375, 3375], "q = (0, 1/2, 1/2)": [48, 48, 56, 56, 65, 65, 73, 73, 85, 85, 97, 97, 110, 110, 111, 111, 122, 122, 138, 138, 145, 145, 188, 188, 193, 193, 208, 208, 234, 234, 267, 267, 272, 272, 292, 292, 297, 297, 335, 335, 344, 344, 363, 363, 375, 375, 427, 427, 434, 434, 494, 494, 498, 498, 525, 525, 539, 539, 554, 554, 561, 561, 656, 656, 660, 660, 763, 763, 764, 764, 888, 888, 888, 888, 929, 929, 940, 940, 953, 953, 959, 959, 965, 965, 975, 975, 992, 992, 994, 994, 1064, 1064, 1099, 1099, 1119, 1119, 1148, 1148, 1228, 1228, 1229, 1229, 1284, 1284, 1288, 1288, 1669, 1669, 1670, 1670, 2735, 2735, 2743, 2743, 2998, 2998, 3008, 3008, 3117, 3117, 3154, 3154, 3358, 3358, 3368, 3368], "q = (0, 0, 1/2)": [49, 49, 59, 59, 68, 68, 76, 76, 84, 84, 98, 98, 103, 103, 118, 118, 124, 124, 129, 129, 137, 137, 185, 185, 203, 203, 215, 215, 226, 226, 265, 265, 284, 284, 291, 291, 294, 294, 322, 322, 351, 351, 367, 367, 374, 374, 426, 426, 434, 434, 493, 493, 499, 499, 527, 527, 537, 537, 554, 554, 561, 561, 654, 654, 662, 662, 759, 759, 767, 767, 887, 887, 889, 889, 928, 928, 941, 941, 951, 951, 961, 961, 966, 966, 975, 975, 989, 989, 996, 996, 1070, 1070, 1096, 1096, 1112, 1112, 1155, 1155, 1228, 1228, 1229, 1229, 1273, 1273, 1295, 1295, 1669, 1669, 1670, 1670, 2730, 2730, 2750, 2750, 2991, 2991, 3026, 3026, 3108, 3108, 3156, 3156, 3350, 3350, 3375, 3375], "q = (1/2, 1/2, 1/2)": [55, 55, 62, 62, 80, 80, 80, 80, 90, 90, 97, 97, 103, 103, 114, 114, 126, 126, 135, 135, 151, 151, 186, 186, 187, 187, 224, 224, 244, 244, 261, 261, 271, 271, 290, 290, 297, 297, 331, 331, 342, 342, 365, 365, 372, 372, 424, 424, 437, 437, 496, 496, 504, 504, 525, 525, 529, 529, 554, 554, 561, 561, 654, 654, 662, 662, 765, 765, 768, 768, 889, 889, 892, 892, 926, 926, 942, 942, 959, 959, 962, 962, 970, 970, 980, 980, 995, 995, 1000, 1000, 1060, 1060, 1067, 1067, 1119, 1119, 1123, 1123, 1229, 1229, 1230, 1230, 1283, 1283, 1284, 1284, 1669, 1669, 1678, 1678, 2726, 2726, 2734, 2734, 2993, 2993, 3003, 3003, 3119, 3119, 3140, 3140, 3353, 3353, 3364, 3364], "q = (1/2, 0, 1/2)": [56, 56, 75, 75, 76, 76, 81, 81, 87, 87, 97, 97, 104, 104, 111, 111, 124, 124, 131, 131, 147, 147, 181, 181, 208, 208, 220, 220, 230, 230, 265, 265, 280, 280, 285, 285, 302, 302, 323, 323, 345, 345, 366, 366, 372, 372, 423, 423, 437, 437, 496, 496, 505, 505, 524, 524, 531, 531, 553, 553, 562, 562, 654, 654, 662, 662, 765, 765, 767, 767, 888, 888, 894, 894, 926, 926, 944, 944, 952, 952, 961, 961, 974, 974, 985, 985, 991, 991, 1002, 1002, 1055, 1055, 1072, 1072, 1114, 1114, 1126, 1126, 1229, 1229, 1230, 1230, 1279, 1279, 1289, 1289, 1669, 1669, 1677, 1677, 2725, 2725, 2735, 2735, 2987, 2987, 3011, 3011, 3118, 3118, 3140, 3140, 3352, 3352, 3365, 3365], "q = (1/2, 1/2, 0)": [57, 57, 65, 65, 74, 74, 82, 82, 85, 85, 100, 100, 104, 104, 110, 110, 124, 124, 129, 129, 144, 144, 169, 169, 213, 213, 216, 216, 245, 245, 257, 257, 261, 261, 300, 300, 312, 312, 336, 336, 344, 344, 366, 366, 385, 385, 413, 413, 445, 445, 476, 476, 509, 509, 515, 515, 527, 527, 550, 550, 570, 570, 649, 649, 665, 665, 764, 764, 767, 767, 885, 885, 896, 896, 924, 924, 939, 939, 951, 951, 967, 967, 969, 969, 980, 980, 994, 994, 995, 995, 1057, 1057, 1076, 1076, 1122, 1122, 1129, 1129, 1225, 1225, 1233, 1233, 1264, 1264, 1300, 1300, 1671, 1671, 1674, 1674, 2689, 2689, 2762, 2762, 2973, 2973, 3028, 3028, 3113, 3113, 3150, 3150, 3355, 3355, 3363, 3363], "q = (1/2, 0, 0)": [57, 58, 62, 63, 68, 71, 73, 81, 97, 97, 98, 99, 100, 104, 108, 114, 114, 115, 132, 136, 143, 155, 160, 175, 200, 205, 218, 224, 241, 245, 257, 262, 267, 272, 284, 300, 316, 322, 325, 337, 337, 347, 358, 375, 378, 395, 412, 417, 434, 452, 474, 479, 507, 508, 516, 519, 523, 526, 549, 554, 568, 571, 645, 654, 660, 669, 762, 762, 767, 771, 882, 887, 894, 897, 923, 926, 939, 940, 945, 959, 959, 968, 971, 971, 975, 987, 987, 989, 999, 1001, 1060, 1067, 1067, 1078, 1111, 1117, 1129, 1140, 1224, 1225, 1234, 1234, 1261, 1267, 1294, 1307, 1670, 1672, 1674, 1674, 2687, 2692, 2760, 2764, 2972, 2977, 3009, 3048, 3102, 3133, 3143, 3149, 3353, 3354, 3358, 3369]}, "dispersion_cm-1": {"(ζ, 0, 0)": {"ζ = 0": [0, 0, 0, 58, 65, 76, 79, 81, 83, 90, 92, 97, 98, 104, 113, 115, 115, "…", 3188, 3349, 3350, 3367, 3393], "ζ = 1/4*": [33, 42, 58, 59, 64, 74, 79, 80, 87, 88, 94, 100, 103, 106, 108, "…", 3173, 3351, 3352, 3363, 3380], "ζ = 1/2": [57, 58, 62, 63, 68, 71, 73, 81, 97, 97, 97, 99, 100, 104, 108, "…", 3149, 3353, 3354, 3358, 3369]}, "(0, ζ, 0)": {"ζ = 0": [0, 0, 0, 58, 66, 72, 76, 81, 83, 90, 91, 97, 98, 101, 113, 115, 118, "…", 3161, 3161, 3350, 3367, 3373, 3375], "ζ = 1/4*": [19, 27, 44, 51, 68, 70, 73, 77, 80, 90, 93, 95, 96, 103, 110, "…", 3161, 3161, 3352, 3364, 3374, 3375], "ζ = 1/2": [37, 37, 52, 52, 69, 69, 79, 79, 83, 83, 95, 95, 97, 97, 107, 107, 120, 120, 131, 131, 140, 140, 171, 171, 217, 217, 231, 231, 235, 235, "…", 3013, 3013, 3107, 3107, 3161, 3161, 3358, 3358, 3375, 3375]}, "(0, 0, ζ)": {"ζ = 0": [0, 0, 0, 58, 65, 74, 76, 81, 83, 90, 94, 97, 98, 102, 113, 115, 115, "…", 3185, 3349, 3350, 3367, 3385], "ζ = 1/4*": [28, 35, 55, 60, 64, 70, 71, 78, 89, 92, 97, 98, 98, 105, 109, "…", 3177, 3349, 3350, 3369, 3382], "ζ = 1/2": [49, 49, 59, 59, 68, 68, 76, 76, 84, 84, 98, 98, 103, 103, 118, 118, 124, 124, 129, 129, 137, 137, 185, 185, 203, 203, 215, 215, 226, 226, "…", 3026, 3026, 3108, 3108, 3156, 3156, 3350, 3350, 3375, 3375]}}, "density_of_states": {"bin_width_cm-1": 200, "percent_of_modes": [19, 17, 13, 6, 16, 7, 6, 0, 3, 0, 0, 0, 0, 3, 2, 5, 3]}, "mean_frequency_cm-1": 921, "mean_frequency_by_element_cm-1": {"Cd": 121, "H": 1638, "P": 630, "O": 486}, "debye_temperature_of_the_mean_frequency_K": 1767, "widest_gap_cm-1": 1004, "branch_groups": [{"branches": 46, "range_cm-1": [0, 400], "kinetic_energy_percent": {"O": 74, "Cd": 13}}, {"branches": 4, "range_cm-1": [410, 459], "kinetic_energy_percent": {"O": 87}}, {"branches": 12, "range_cm-1": [474, 580], "kinetic_energy_percent": {"O": 74, "P": 20}}, {"branches": 4, "range_cm-1": [645, 669], "kinetic_energy_percent": {"H": 90}}, {"branches": 4, "range_cm-1": [753, 778], "kinetic_energy_percent": {"H": 94}}, {"branches": 4, "range_cm-1": [881, 898], "kinetic_energy_percent": {"O": 81}}, {"branches": 16, "range_cm-1": [923, 1007], "kinetic_energy_percent": {"H": 69, "O": 20, "P": 11}}, {"branches": 8, "range_cm-1": [1038, 1181], "kinetic_energy_percent": {"O": 57, "P": 33}}, {"branches": 4, "range_cm-1": [1224, 1237], "kinetic_energy_percent": {"H": 88}}, {"branches": 4, "range_cm-1": [1252, 1330], "kinetic_energy_percent": {"H": 82, "O": 11}}, {"branches": 4, "range_cm-1": [1667, 1680], "kinetic_energy_percent": {"H": 94}}, {"branches": 4, "range_cm-1": [2684, 2788], "kinetic_energy_percent": {"H": 93}}, {"branches": 8, "range_cm-1": [2971, 3190], "kinetic_energy_percent": {"H": 93}}, {"branches": 4, "range_cm-1": [3349, 3394], "kinetic_energy_percent": {"H": 95}}], "zero_point_energy_meV_per_atom": 171.3, "vibrational_free_energy_meV_per_atom": {"50 K": 171, "100 K": 170, "200 K": 163, "298 K": 151, "600 K": 92, "1000 K": -29}, "vibrational_entropy_J_per_K_mol_atoms": {"50 K": 1.4, "100 K": 4.1, "200 K": 9.1, "298 K": 13.4, "600 K": 23.9, "1000 K": 33.7}, "isochoric_heat_capacity_J_per_K_mol_atoms": {"50 K": 2.6, "100 K": 5.3, "200 K": 9.3, "298 K": 12.2, "600 K": 17.6, "1000 K": 20.7}, "isochoric_specific_heat_at_298_K_J_per_g_K": 0.749, "mean_on_site_force_constant_N_per_m": {"Cd": 148, "H": 220, "P": 1047, "O": 435}, "rms_displacement_along_one_axis_at_298_K_Å": {"Cd": 0.109, "H": 0.169, "P": 0.109, "O": 0.139}, "rms_displacement_along_one_axis_at_0_K_Å": {"Cd": 0.042, "H": 0.13, "P": 0.048, "O": 0.069}, "rms_displacement_by_axis_at_298_K_Å": {"Cd": {"a": 0.114, "b": 0.096, "c": 0.106}, "H": {"a": 0.17, "b": 0.167, "c": 0.161}, "P": {"a": 0.112, "b": 0.099, "c": 0.09}, "O": {"a": 0.138, "b": 0.132, "c": 0.122}}}, "ground_state": {"method": "r²SCAN+rVV10", "program": "dft", "energy_above_hull_meV_per_atom": 0, "magnetic_order": "none"}, "notes_on_the_results": {"notes": ["The zone's boundary is listed only where a wave doubles the cell. The softest mode there has 49% of its kinetic energy on O, 30% on Cd and 18% on P. O moves furthest.", "The displacements are rough, since they rest on long waves that slide layers, chains or molecules past one another."]}, "run_times": {"this_property": ["r²SCAN+rVV10 single point, 296 runs: from 8 s (42 atoms, 32 k-points) to 30 s (84 atoms, 16 k-points) on 16 vCPUs, summing to 86 min.", "r²SCAN DFPT permittivity and Born charges with their ground state (42 atoms, 36 k-points, further k-points of its own for the field's response): 30 s on 16 vCPUs (AMD EPYC).", "phonopy, phonon spectrum and thermal properties from given force constants (42 atoms): 15 s on 4 vCPUs (AMD EPYC).", "phonopy, phonon density of states from given force constants (42 atoms): 5 s on 4 vCPUs (AMD EPYC).", "phonopy, phonon dispersion from given force constants (42 atoms): 2 s on 4 vCPUs (AMD EPYC).", "Together these used 23 vCPU-hours."]}}